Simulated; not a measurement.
{"formula": "ScHf", "space_group": "P-6m2", "property": "optical response and colour of a metal", "method": {"name": "r²SCAN", "program": "dft", "known_error": "In our tests on 21 metals, its reflectance near 633 nm missed the measured one by 4 percentage points in the median, but by 19 to 28 in copper, TiN and AuAl₂, and in an earlier test by 38 in VN."}, "notes": ["The spectrum is that of independent particles, without local fields or spin–orbit coupling. The free electrons' damping isn't calculated, but taken as 0.1 eV. The transitions between bands are smeared by 0.1 eV, and their lifetimes, which would smooth peaks and dips, are left out.", "A reflectance is a flat surface's at normal incidence, and the colour is that of its mirror reflection in daylight. They and ε are means over polarisations. The film is free-standing and has that mean ε, and the sunlight is AM1.5G. The sphere is far smaller than the wavelength, and a value for a range is a mean over photon energy. The dip is the lowest clear local minimum from 390 to 750 nm, and its place is only rough.", "These are the figures of the magnetic order that is given, and can change much with that order. The plasma energy and colour can be far off if the moments are false.", "The lowest plasmon is taken as the first energy at which ε₁ rises through zero with an ε₂ under 2, or under 5 if that zero is sharp. The strongest peak of energy loss can lie far higher. Over 8 eV ε₁ often grazes zero, so the plasmon can be many eV wide, and another zero could have counted. Its energy hasn't been tested against measurement."], "caution": "The crystal's structure or ground state is in some doubt; see the notes after the results.", "values": {"unscreened_plasma_energy_of_free_electrons_eV": 3.52, "polarisation_of_plasmon_and_onset": "none, as they are those of the mean ε", "lowest_plasmon_eV": 8.27, "interband_onset_eV": null, "reflectance_percent": {"450 nm": 53, "550 nm": 56, "633 nm": 51, "650 nm": 51}, "permittivity_at_633_nm": {"ε1": 5.8, "ε2": 21}, "dip_in_reflectance": {"wavelength_nm": 700, "reflectance_percent": 50}, "interband_ε2": {"0.5 eV": 52, "0.75 eV": 29, "1 eV": 21, "1.25 eV": 20, "1.5 eV": 20, "2 eV": 22, "3 eV": 16, "5 eV": 6.4}, "colour_CIELAB": {"L*": 79, "a*": -1, "b*": 1, "C*": 2}, "sunlight_absorbed_by_an_opaque_piece_percent": 45, "daylight_through_a_10_nm_film_percent": 21, "width_of_hyperbolic_range_eV": 0.0, "absorption_of_a_small_sphere_in_water_um2_per_um3": {"400 to 700 nm": 13, "700 to 1350 nm": 5.8}, "mean_interband_ε2_from_800_to_2500_nm": 27}, "structure": {"cell": {"a": 3.24, "c": 5.101}, "sites": [["Sc", "1a", 0, 0, 0], ["Hf", "1d", "1/3", "2/3", 0.5]], "relaxed_in": "r²SCAN", "starting_structure": "a calculated one from the Materials Project"}, "ground_state": {"method": "r²SCAN", "program": "dft", "energy_above_hull_meV_per_atom": 39, "magnetic_order": "ferromagnetic", "kind_of_order_is_decided_in_this_method": false}, "notes_on_the_results": {"notes": ["The free electrons' plasma energy is 3.52 eV (3.5 across c and 3.6 along c). The mean ε₁ first rises through zero at 0.99 eV, but with an ε₂ of 23 that is too damped to count as a plasmon. The lowest zero that is sharp, or has little loss, is the plasmon at 8.27 eV. By axis, the lowest plasmons are: none under 8 eV (a zero at 0.83 eV is too damped) across c and 7.31 eV (a zero at 1.30 eV is too damped) along c.", "The mean ε₂ of the transitions between bands is already over 1 at 0.3 eV, the lowest energy that is looked at, so no onset is given. A clear window, in which it stays under 1 just above the plasmon, is looked for only where the plasmon lies under 5 eV.", "At 633 nm, depending on the polarisation, it reflects 49% across c and 55% along c, a contrast of 5 points by the unrounded values.", "The absorption of a small sphere of it in water has no strong, clear peak between 0.5 and 5 eV, but rises to 76 μm² per μm³ by 5 eV. The sphere's plasmon needs ε₁ near −3.5 and a small ε₂.", "From 6.59 eV to 7.18 eV, ε₁ is negative for one polarisation and positive for another, and that is the widest of several such stretches. But to count as hyperbolic it has to be larger in size than ε₂ in both, and no such range is 0.05 eV wide. Within that stretch it comes nearest at 6.92 eV, where ε is 0.80 + 3.6i across c and −0.98 + 2.0i along c.", "The remaining notes are on the crystal's structure and ground state.", "The magnetic order is undecided, since the lowest states are too close to rank with confidence. DFT often gives a metal weak moments that the real one lacks, so this one's may not be real."]}, "run_times": {"this_property": ["r²SCAN single point with independent-particle optics (2 atoms, 5,200 k-points, 44 bands, k·p interpolation between the k-points, spin-polarised): 2.0 min on 4 vCPUs (Intel Xeon)."]}}